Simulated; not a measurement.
{"formula": "IrF6", "space_group": "Pnma", "property": "band gap", "method": {"name": "HSE06, without phonons or spin–orbit coupling", "program": "dft", "known_error": "In our one test on a magnet of a 4d or 5d metal HSE06's gap was about 2 eV wider than the measured one, and in 44 magnetic insulators of 3d metals it missed by 0.7 eV on average."}, "notes": ["Whether the gap is direct is judged in the zone of the magnetic cell, which is twice as large as the crystal's primitive cell and folds its bands.", "Excitations within a partly filled d shell can absorb light far below this gap.", "Spin–orbit coupling, which is left out, may change this gap.", "The remaining notes are on the crystal's structure and ground state.", "The magnetic orders were compared without spin–orbit coupling, which is strong on Ir, and can change which is lowest.", "r²SCAN+rVV10 can choose the wrong magnetic order, or give one to a crystal that really has none."], "caution": "The crystal's structure or ground state is in some doubt; see the notes after the results.", "structure": {"cell": {"a": 9.14, "b": 8.365, "c": 4.84}, "sites": [["Ir", "4c", 0.1268, 0.25, 0.0877], ["F", "4c", 0.0077, 0.25, 0.7799], ["F", "4c", 0.2453, 0.25, 0.3967], ["F", "8d", 0.0115, 0.0941, 0.247], ["F", "8d", 0.2423, 0.0942, 0.9293]], "relaxed_in": "r²SCAN+rVV10", "starting_structure": "a measured one from the Crystallography Open Database"}, "values": {"band_gap_eV": 2.98, "gap_type": "direct", "least_direct_gap_eV": 2.98, "band_gap_with_spin_orbit_eV": null}, "ground_state": {"method": "r²SCAN+rVV10", "program": "dft", "energy_above_hull_meV_per_atom": 0, "band_gap_eV": 1.48, "band_gap_with_spin_orbit_eV": 1.18, "magnetic_order": "antiferromagnetic"}, "notes_on_the_results": {"notes": ["HSE06 with spin–orbit coupling isn't set up here for magnets. The change that the coupling makes in r²SCAN+rVV10 would leave a gap of 2.68 eV, but what it does to this partly filled shell there needn't hold in HSE06.", "The remaining notes are on the crystal's structure and ground state.", "Its volume ends 7% smaller than in the measured structure from which it began. The calculation leaves out thermal and zero-point expansion.", "The ground state's band edges weren't searched for again with spin–orbit coupling, so its gap with that may be too wide."]}, "run_times": {"this_property": ["HSE06 single point with band energies (56 atoms, 8 k-points, bands at 4 k-points, spin-polarised): 2.3 min on 32 vCPUs (Intel Xeon)."]}}